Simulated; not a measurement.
{"formula": "LiHf2N3", "space_group": "Cmcm", "property": "effective masses", "method": {"name": "r²SCAN without spin–orbit coupling or phonons, as the bare bands' conductivity masses, averaged over each edge's carriers at 300 K", "program": "The DFT code and BoltzTraP2 26.3.1", "known_error": "In our tests against HSE06 with spin–orbit coupling, r²SCAN's mean masses were 8% off for the electrons of 12 semiconductors and 13% off for the holes of nine, which were mostly too light."}, "notes": ["A carrier's mass is the harmonic mean over directions.", "The distance to the next band is the least at one k-point, among the states within 0.1 eV of the edge."], "caution": "The crystal's structure or ground state is in some doubt; see the notes after the results.", "structure": {"cell": {"a": 11.266, "b": 6.591, "c": 4.344}, "sites": [["Li", "4c", 0, 0.1316, 0.25], ["Hf", "8g", 0.1595, 0.6762, 0.25], ["N", "4c", 0, 0.8105, 0.25], ["N", "8g", 0.1831, 0.3524, 0.25]], "relaxed_in": "r²SCAN", "starting_structure": "a calculated one from the Materials Project"}, "values": {"electron_mass_mₑ": 0.3, "electron_masses_by_direction_mₑ": {"along c": 0.2, "along b": 0.24, "along a": 1.6}, "electron_density_of_states_mass_mₑ": 0.4, "effective_density_of_conduction_states_at_300_K_per_cm3": 6.3e+18, "conduction_bottom_at": "Γ", "distance_to_the_next_conduction_band_eV": 1.51, "hole_mass_mₑ": 0.39, "hole_masses_by_direction_mₑ": {"along c": 0.21, "along b": 0.34, "along a": 23}, "hole_density_of_states_mass_mₑ": 1.0, "effective_density_of_valence_states_at_300_K_per_cm3": 2.5e+19, "valence_top_at": "Γ", "distance_to_the_next_valence_band_eV": 0.09}, "ground_state": {"method": "r²SCAN", "program": "dft", "energy_above_hull_meV_per_atom": 116, "magnetic_order": "none"}, "notes_on_the_results": {"notes": ["The remaining notes are on the crystal's structure and ground state.", "The crystal lies 116 meV per atom above another structure of this formula, one built by analogy with a form of LiPu₂N₃, in space group Immm.", "At its size, the gap in r²SCAN is typically 20 to 40% too narrow, by our tests, and can be under half the real one."]}, "run_times": {"this_property": ["r²SCAN single point with band energies (12 atoms, 175 k-points, bands at 64 k-points): 34 s on 4 vCPUs (Intel Xeon).", "r²SCAN single point with band energies, 5 runs (12 atoms, 175 k-points): from 8 s (bands at 254 k-points) to 15 s (bands at 320 k-points) on 16 vCPUs (Intel Xeon), summing to 60 s.", "BoltzTraP2, band interpolation and Boltzmann transport (12 atoms, 4 bands, 824 irreducible k-points): 40 s on 4 vCPUs (AMD EPYC).", "Together these used 21 vCPU-minutes."]}}